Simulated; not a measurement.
{"formula": "Ca6SnO8", "space_group": "Fm-3m", "property": "quasiparticle band gap", "method": {"name": "G₀W₀ from r²SCAN, without phonons or spin–orbit coupling, but for the values that name the coupling", "program": "dft", "known_error": "In our tests on 25 oxides such as SnO₂, CaO and LaAlO₃, G₀W₀ from r²SCAN missed 12 measured band gaps by 0.4 eV on average, either way, and lay 0.3 above 13 edges of absorption."}, "notes": ["For the gap with spin–orbit coupling, each band edge is moved as the coupling moves it in r²SCAN.", "Excitons absorb light below this gap: by some tens of meV in a covalent semiconductor, by up to several tenths of an eV in an oxide, and by 1 to 4 eV where molecular ions or separate groups, such as NO₂⁻ or VO₄³⁻, hold them.", "The DFT code gives the quasiparticle levels, and our own scripts extrapolate them in plane waves and k-points and interpolate them onto a denser mesh of k-points."], "caution": "Some of these results are doubtful; see the notes after them.", "values": {"band_gap_eV": 5.69, "gap_type": "direct, or nearly so", "valence_top_at": "Γ", "conduction_bottom_at": "Γ", "least_direct_gap_eV": 5.69, "numerical_error_eV": 0.08, "quasiparticle_weight_at_valence_top": 0.78, "quasiparticle_weight_at_conduction_bottom": 0.85, "gap_between_the_same_states_in_r²SCAN_eV": 3.97, "gap_between_the_same_states_with_bare_exchange_eV": 12.4, "band_gap_with_spin_orbit_eV": 5.68, "least_direct_gap_with_spin_orbit_eV": 5.68}, "structure": {"cell": {"a": 9.521}, "sites": [["Ca", "24d", 0, 0.25, 0.25], ["Sn", "4a", 0, 0, 0], ["O", "8c", 0.25, 0.25, 0.25], ["O", "24e", 0.2208, 0, 0]], "relaxed_in": "r²SCAN", "starting_structure": "a calculated one, made by putting other elements into a structure from the Materials Project or the Crystallography Open Database and relaxing it with the learned potential PET-OMat"}, "ground_state": {"method": "r²SCAN", "program": "dft", "energy_above_hull_meV_per_atom": 14, "band_gap_eV": 3.89, "band_gap_with_spin_orbit_eV": 3.88, "magnetic_order": "none"}, "notes_on_the_results": {"notes": ["Other k-points, in another valley or along a flat band, lie so near an edge in energy that whether the gap is direct is too close to tell. Taken at face value, the valence band is about as high at X as at Γ.", "In r²SCAN, G₀W₀'s two edge states lie 0.08 eV farther apart than r²SCAN's own band edges.", "On 27 k-points, with the screening and the empty bands cut off at 100 eV, G₀W₀'s gap is an unconverged 5.20 eV. Extrapolating the mesh, from 16 and 27 points, changes that by 0.00 eV. Extrapolating the basis, by runs with harder PAW files and cutoffs of up to 260 eV on a coarser mesh, and by a remainder that is fitted to higher cutoffs in small cells, changes it by +0.49 eV. The numerical error is about ±0.08 eV, mostly from the basis.", "Spin–orbit coupling changes r²SCAN's gap by under 0.02 eV."]}, "run_times": {"this_property": ["G₀W₀@r²SCAN quasiparticle energies with their ground state, 5 runs (15 atoms): from 9 s (4 k-points, 551 bands, 100 eV screening cutoff) to 26 s (4 k-points, 1,104 bands, 165 eV screening cutoff) on 4 vCPUs (AMD EPYC), summing to 85 s.", "G₀W₀@r²SCAN quasiparticle energies with their ground state (15 atoms, 4 k-points, 2,119 bands, 260 eV screening cutoff): 33 s on 16 vCPUs (AMD EPYC).", "r²SCAN single point with band energies (15 atoms, 4×4×4 k-mesh, bands at 4 k-points): 7 s on 4 vCPUs (AMD EPYC).", "r²SCAN+SOC single point with band energies (15 atoms, 4×4×4 k-mesh, with a search for the band edges over many further k-points): 12 s on 16 vCPUs (AMD EPYC).", "Together these used 18 vCPU-minutes."]}}